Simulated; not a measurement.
{"formula": "AlTeS3", "space_group": "P2_1/c", "property": "lattice thermal conductivity", "of": {"temperature_K": 300}, "method": {"name": "the phonons' Boltzmann equation with three-phonon, four-phonon and isotope scattering, and wave-like tunnelling between branches, on forces from r²SCAN+rVV10", "program": "The DFT code, phono3py 4.13 and FourPhonon 1.3, with our own scripts for the force constants", "known_error": "In our test of r²SCAN+rVV10 near 300 K on 14 crystals of layers or chains, and none of molecules, it was typically a factor of 1.4 from the measured value, and mostly too high."}, "notes": ["The crystal is taken as perfectly ordered, and any mixing of its elements on one kind of site, as in a solid solution, would usually lower the conductivity, and greatly if their masses differ widely.", "The conductivity is a mean over directions, for the perfect lattice as it is at 0 K, whether or not that survives to this temperature.", "The force constants were fitted to the forces in 70 randomly displaced supercells, with Born charges found by perturbation theory with r²SCAN.", "Across weak bonds the value is the least sure: in three layered crystals, other random supercells moved it by 11 to 24%, and the ratio of the best direction to the worst by up to 37%.", "The strongest bonds set the cubic forces' share, which says little of a loosely held atom.", "The carriers' medians are weighted by the heat that each mode carries, and that of the free path needn't be the product of the other two. These medians follow whichever modes still carry the heat, so more scattering can raise them.", "The carriers' speed along a direction is only its part that way, and the figures that name no direction are of the mean.", "Branches are counted from the lowest at each wavevector.", "The phonons' mesh has 315 wavevectors, and a listed mode's share of the heat is that of all its equivalent wavevectors together. The modes nearest Γ also stand for the longer waves that the mesh misses, so their shares, and those of the lowest frequencies, depend on the mesh.", "Tunnelling between branches is in the conductivity, and is left out of the shares of the heat and of the medians.", "An element's sites are numbered in the order in which the structure lists them.", "Wavevectors q are in the reciprocal axes of the conventional cell.", "The values leave out spin–orbit coupling."], "caution": "The crystal's structure or ground state is in some doubt; see the notes after the results.", "structure": {"cell": {"a": 6.879, "b": 11.787, "c": 6.838, "beta": 115.53}, "sites": [["Al", "4e", 0.0996, 0.2252, 0.4592], ["Te", "4e", 0.2455, 0.5145, 0.6794], ["S", "4e", 0.1209, 0.7399, 0.8814], ["S", "4e", 0.2486, 0.0487, 0.5126], ["S", "4e", 0.381, 0.1494, 0.0758]], "relaxed_in": "r²SCAN+rVV10", "starting_structure": "a calculated one from the Alexandria database"}, "values": {"conductivity_W_per_m_K": 1.1, "conductivity_by_axis_W_per_m_K": {"a": 0.77, "b": 0.96, "c": 1.6}, "principal_conductivities_W_per_m_K": [0.68, 0.96, 1.6], "isotopically_pure_conductivity_W_per_m_K": 1.1, "conductivity_in_100_nm_grains_W_per_m_K": 0.92, "conductivity_by_axis_within_one_100_nm_grain_W_per_m_K": {"a": 0.64, "b": 0.83, "c": 1.4}, "frequency_below_which_heat_is_carried_in_100_nm_grains_cm-1": {"50%": 46, "90%": 207}, "percent_of_heat_by_the_lowest_three_branches_in_100_nm_grains": 47, "lattice_thermal_diffusivity_mm2_per_s": 0.73, "isochoric_heat_capacity_MJ_per_m3_K": 1.46, "heat_carriers": {"median_free_path_nm": 7.6, "median_speed_km_per_s": 1.7, "median_lifetime_ps": 5.5, "percent_of_heat_capacity_that_carries_half_the_heat": 2.1}, "heat_carriers_along_the_best_direction": {"median_speed_km_per_s": 1.4, "median_lifetime_ps": 3.0, "percent_of_heat_capacity_that_carries_half_the_heat": 2.3}, "heat_carriers_along_the_worst_direction": {"median_speed_km_per_s": 1.1, "median_lifetime_ps": 7.6, "percent_of_heat_capacity_that_carries_half_the_heat": 0.53}, "frequency_below_which_heat_is_carried_cm-1": {"50%": 40, "90%": 205}, "percent_of_heat_by_frequency_cm-1": {"0 to 25": 28, "25 to 50": 31, "50 to 75": 7, "75 to 100": 5, "100 to 125": 6, "125 to 150": 3, "150 to 175": 4, "175 to 200": 5, "200 to 225": 7, "over 225": 5}, "percent_of_heat_by_branch": {"1": 18, "2": 18, "3": 17, "4": 4, "5": 3, "6": 2, "7 to 60": 38}, "modes_that_carry_the_most_heat": [{"branch": 3, "at": "q = (1/7, 0, −1/9)", "equivalent_wavevectors": 2, "frequency_cm-1": 25, "speed_km_per_s": 3.3, "lifetime_ps": 19, "percent_of_heat": 2.4}, {"branch": 2, "at": "q = (1/7, 0, 0)", "equivalent_wavevectors": 2, "frequency_cm-1": 15, "speed_km_per_s": 2.4, "lifetime_ps": 34, "percent_of_heat": 2.2}, {"branch": 2, "at": "q = (0, 1/5, 1/9)", "equivalent_wavevectors": 4, "frequency_cm-1": 22, "speed_km_per_s": 2.4, "lifetime_ps": 22, "percent_of_heat": 2.2}, {"branch": 2, "at": "q = (1/7, 1/5, −1/9)", "equivalent_wavevectors": 4, "frequency_cm-1": 23, "speed_km_per_s": 2.3, "lifetime_ps": 22, "percent_of_heat": 2.1}, {"branch": 3, "at": "q = (0, 0, 1/9)", "equivalent_wavevectors": 2, "frequency_cm-1": 23, "speed_km_per_s": 3.4, "lifetime_ps": 19, "percent_of_heat": 2.1}, {"branch": 3, "at": "q = (1/7, 1/5, 0)", "equivalent_wavevectors": 4, "frequency_cm-1": 30, "speed_km_per_s": 2.7, "lifetime_ps": 11, "percent_of_heat": 1.6}, {"branch": 1, "at": "q = (0, 1/5, 0)", "equivalent_wavevectors": 2, "frequency_cm-1": 11, "speed_km_per_s": 2.0, "lifetime_ps": 41, "percent_of_heat": 1.5}, {"branch": 3, "at": "q = (0, 1/5, 0)", "equivalent_wavevectors": 2, "frequency_cm-1": 21, "speed_km_per_s": 3.4, "lifetime_ps": 12, "percent_of_heat": 1.4}], "heat_capacity_weighted_anharmonic_linewidth_percent_of_frequency": 2.1, "cubic_forces_at_classical_thermal_displacements_percent_of_harmonic": 18, "four_phonon_percent_of_heat_carrying_phonons_scattering": 9, "tunnelling_percent_of_conductivity": 12}, "ground_state": {"method": "r²SCAN+rVV10", "program": "dft", "energy_above_hull_meV_per_atom": 67, "magnetic_order": "none"}, "notes_on_the_results": {"notes": ["The direction of the lowest principal value lies 7° from the normal to b and c.", "The conductivity would be 9% higher without four-phonon scattering, and 1% lower in the relaxation-time approximation.", "Our own correction for the longest sound waves, which phono3py's mesh samples poorly, gives 10% of the conductivity.", "The grains' walls are taken to scatter every phonon. The conductivity in grains includes 0.13 W/(m K) of tunnelling, which was calculated again with the walls' scattering added to the modes' widths. The values by axis within one grain include tunnelling.", "Tunnelling isn't calculated again for the mean values without four-phonon scattering and with one isotope of each element, but is held at 0.13 W/(m K).", "By the fitted force constants, the lowest optical mode at Γ is 43 cm⁻¹, moving the atoms mostly along c, with 67% of its kinetic energy on Te and 32% on S (16% on S2 and 14% on S3); and the lowest mode of the waves that double the cell, at q = (0, 1/2, 0), is 27 cm⁻¹, with 53% of its kinetic energy on Te and 37% on S (14% on S3 and 12% on S2). Under 40 cm⁻¹ the fit can be off by tens of cm⁻¹, and can hide a weak instability. A mode can be low because its atoms are heavy, so these shares needn't show which atom is held most loosely.", "A separate calculation of its harmonic spectrum, by frozen waves, found no imaginary mode at its own wavevectors.", "The remaining notes are on the crystal's structure and ground state.", "In r²SCAN+rVV10, a gap as narrow as this crystal's is often half the real one, or less."]}, "run_times": {"this_property": ["Drawing of randomly displaced supercells: 2 s on 4 vCPUs (Intel Xeon).", "r²SCAN+rVV10 single point, 74 runs: from 10 s (80 atoms, 8 k-points) to 88 s (100 atoms, 16 k-points) on 16 vCPUs, summing to 49 min.", "r²SCAN DFPT permittivity and Born charges with their ground state (20 atoms, 90 k-points, 288-point k-mesh for the density and further k-points of its own for the field's response): 3.6 min on 16 vCPUs (Intel Xeon).", "phono3py and FourPhonon, phonon Boltzmann transport with three-phonon scattering and randomly sampled four-phonon processes, after a fit of force constants to given forces (20 atoms, 315 three-phonon q-points): 4.0 min on 16 vCPUs (AMD EPYC).", "Together these used 15 vCPU-hours."]}}